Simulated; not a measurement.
{"material": "3 layers of α-In₂Se₃-type Ga₂Se₃ (fourfold side down), stacked as AbBcA BaAcB AbBcA", "series": ["3 layers of α-In₂Se₃-type Ga₂Se₃: the stacking changes"], "method": "Plane-wave PAW DFT in VASP, with static nuclei and a dipole correction, for a free-standing stack. It's relaxed in r²SCAN+rVV10 at 480 eV and 12×12 k-points, and again in each of rev-vdW-DF2, optB86b-vdW and LDA, on that method's own lattice. The lattice is the lone layer's. HSE06-D3(BJ) gives single points on the r²SCAN+rVV10 structures, at 350 eV and 6×6 k-points. Levels are generalised Kohn–Sham ones, on the mesh and the lines of symmetry, or for HSE06 on its mesh and at the main method's edges and valleys. Spin–orbit coupling is left out unless it's named, and starts with spin were tried in r²SCAN+rVV10. Each layer's type of structure is assumed, and it may never have been made in that form. The stacking is chosen, and keeps its threefold symmetry. It needn't be the lowest. Where a gap is closed, or so small that the smearing lets charge cross it, those k-points are too few. So unless a doubt says otherwise, the levels there, and any step and moved electrons, are from single points with 30×30 k-points and a smearing of 0.01 eV. So is the binding energy, while the structures keep the usual settings. The FFT grids are set by hand, so that compared runs share them, and VASP warns wherever one is under its accurate size.", "definitions": "A stacking's letters are its planes' sites from the bottom, with capitals for the anions and a space between layers. Two layers are parallel if the sites run the same way from the first plane of each to its second. The binding energy is against the layers alone on the same lattice, per area of one interface, and a spacing is between the facing planes of atoms. The potential's step is the electrostatic potential in the vacuum above less that below, and so is positive where the dipole points up. An electron's vacuum level is that much higher below than above. The polarisation is the dipole per area, which is ε₀ times the step. The moved electrons are those that cross the middle of a gap as the layers are put together.", "known_errors": ["Against measurements, r²SCAN+rVV10's mean absolute error, as a share of their mean, is 16% for the steps of BN's and four dichalcogenides' parallel stacks of 2 to 6 layers (chiefly Wang et al., arXiv:2108.07659, and Cao et al., arXiv:2407.20303; 14 values, mostly too low; 18% in changes between like cases, with 13 of 16 the right way; mark met); 0.3% for hexagonal layers' lattice constants, against their bulk crystals' (11 values, mostly too high; 2.2% in changes between like cases, with 53 of 53 the right way; mark met); 1.6% for the distances between layers' middles, against their bulk crystals' (13 values, mostly too high; 3.4% in changes between like cases, with 67 of 67 the right way; mark met). The marks are our own, and were set beforehand.", "r²SCAN+rVV10's steps are 10% off measured ones in bilayers and 20% in thicker stacks, for BN and dichalcogenides. It puts MoS₂'s above those of WS₂, MoSe₂ and WSe₂, where the one study of all four puts it lowest.", "The LDA has no long-range dispersion. Its binding energies in an early sample of bilayers differ from r²SCAN+rVV10's by 34% (144 cases, mostly below, and 50% at worst).", "Band edges and gaps weren't checked against measurements. These methods' gaps, HSE06's included, are usually under a free layer's quasiparticle gap."], "doubts": ["Some of these results are doubtful; see the notes after them."], "layers": [{"layer": "α-In₂Se₃-type Ga₂Se₃ (fourfold side down)", "structure": "of α-In₂Se₃'s type", "r²SCAN+rVV10": {"own_lattice_constant_A": 3.776, "strain_percent": 0.0, "size_of_its_own_step_V": 1.285}}], "each_layer_against_the_one_below": ["antiparallel", "antiparallel"], "lattice_constant_A": {"r²SCAN+rVV10": 3.776, "rev-vdW-DF2": 3.808, "optB86b-vdW": 3.8, "LDA": 3.736}, "binding_energy_meV_per_A2": {"r²SCAN+rVV10": 16.73, "LDA": 10.76}, "spacings_from_the_bottom_A": {"r²SCAN+rVV10": [3.262, 3.257], "rev-vdW-DF2": [3.16, 3.163], "optB86b-vdW": [3.161, 3.163], "LDA": [3.046, 3.047]}, "potential's_step_mV": {"r²SCAN+rVV10": -2778.8, "rev-vdW-DF2": -2154.1, "optB86b-vdW": -2189.4, "LDA": -2290.4}, "methods_agree_on_its_sign": "yes", "polarisation_pC_per_m": {"r²SCAN+rVV10": -24.604, "rev-vdW-DF2": -19.073, "optB86b-vdW": -19.385, "LDA": -20.28}, "rise_of_the_mean_potential_at_the_atoms_from_each_layer_to_the_next_mV": {"r²SCAN+rVV10": [-776.5, -748.4], "rev-vdW-DF2": [-574.7, -527.6], "rev-vdW-DF2 with spin–orbit coupling": [-569.9, -524.6], "optB86b-vdW": [-584.8, -539.2], "LDA": [-594.9, -530.6]}, "electrons_moved_up_across_each_gap_1e12_per_cm2": {"r²SCAN+rVV10": [-12.82, -13.13]}, "note_on_the_edges": "In rev-vdW-DF2 and rev-vdW-DF2 with spin–orbit coupling the filled and empty bands cross or nearly touch, so there is little or no gap.", "gap_eV": {"r²SCAN+rVV10": -0.047, "optB86b-vdW": -0.166, "LDA": -0.112}, "valence_and_conduction_edges_against_the_vacuum_above_eV": {"r²SCAN+rVV10": [-6.375, -6.422], "optB86b-vdW": [-6.146, -6.312], "LDA": [-6.176, -6.288]}, "their_places": {"r²SCAN+rVV10": ["0.32 of the way from Γ to M, with 0%, 0% and 100% on the layers from the bottom", "M, with 95%, 5% and 0% on the layers from the bottom"]}, "r²SCAN+rVV10_structure": {"cell_A": [[3.2704, -1.8882, 0.0], [3.2704, 1.8882, 0.0], [0.0, 0.0, 40.0]], "fractional_positions": {"Se": "0.0000 0.0000 0.1828; 0.3333 0.3333 0.2691; 0.0000 0.0000 0.3400; 0.3333 0.3333 0.4215; 0.0000 0.0000 0.5079; 0.3333 0.3333 0.5786; 0.0000 0.0000 0.6601; 0.3333 0.3333 0.7465; 0.0000 0.0000 0.8174", "Ga": "0.3333 0.3333 0.2110; 0.6667 0.6667 0.3090; 0.0000 0.0000 0.4497; 0.6667 0.6667 0.5476; 0.3333 0.3333 0.6882; 0.6667 0.6667 0.7864"}}, "notes_on_the_results": {"doubts": ["In r²SCAN+rVV10, rev-vdW-DF2, rev-vdW-DF2 with spin–orbit coupling, optB86b-vdW and LDA the gap of the stack is under 0.15 eV, or closed (bands that overlap can show as a negative gap, or as a small positive one). So small a gap is rough, since the k-mesh and the smearing can move it by a few hundredths of an eV or more.", "No result for HSE06: VASP's electrons didn't converge."]}, "run_times": ["r²SCAN+rVV10 relaxation in VASP, 2 runs (5 atoms): 292 to 775 s each on 8 vCPUs (AMD EPYC).", "r²SCAN+rVV10 relaxation in VASP, 2 runs (15 atoms): 568 to 2,073 s each on 32 vCPUs (AMD EPYC, Intel Xeon).", "r²SCAN+rVV10 relaxation in VASP (5 atoms): 367 s on 16 vCPUs (AMD EPYC).", "r²SCAN+rVV10 single point and bands in VASP, 2 runs (15 atoms): 677 to 941 s each on 32 vCPUs (AMD EPYC, Intel Xeon).", "r²SCAN+rVV10 single points in VASP (5 atoms): 190 s on 32 vCPUs (AMD EPYC).", "rev-vdW-DF2 relaxation in VASP, 2 runs (5 atoms): 165 to 254 s each on 8 vCPUs (AMD EPYC).", "rev-vdW-DF2 relaxation in VASP (15 atoms): 800 s on 16 vCPUs (AMD EPYC).", "rev-vdW-DF2 single point and bands in VASP, 2 runs (15 atoms): 274 to 691 s each on 32 vCPUs (AMD EPYC).", "rev-vdW-DF2 single point and bands with spin–orbit coupling in VASP, 2 runs (15 atoms): 2,072 to 3,066 s each on 32 vCPUs (AMD EPYC).", "rev-vdW-DF2 single points in VASP (5 atoms): 83 s on 16 vCPUs (AMD EPYC).", "optB86b-vdW relaxation in VASP, 2 runs (5 atoms): 199 to 291 s each on 8 vCPUs (AMD EPYC).", "optB86b-vdW relaxation in VASP (15 atoms): 725 s on 16 vCPUs (AMD EPYC).", "optB86b-vdW single point and bands in VASP, 2 runs (15 atoms): 276 to 783 s each on 32 vCPUs (AMD EPYC, Intel Xeon).", "optB86b-vdW single points in VASP (5 atoms): 109 s on 16 vCPUs (AMD EPYC).", "LDA relaxation in VASP, 2 runs (5 atoms): 109 to 122 s each on 8 vCPUs (AMD EPYC).", "LDA relaxation in VASP (15 atoms): 555 s on 16 vCPUs (AMD EPYC).", "LDA single point and bands in VASP, 2 runs (15 atoms): 202 to 291 s each on 32 vCPUs (AMD EPYC, Intel Xeon).", "LDA single points in VASP (5 atoms): 118 s on 16 vCPUs (AMD EPYC).", "r²SCAN+rVV10 single points with spin in VASP (15 atoms): 5,593 s on 32 vCPUs (AMD EPYC).", "r²SCAN+rVV10 single points of the layers, together and alone, in VASP (15 atoms): 1,030 s on 32 vCPUs (AMD EPYC).", "hybrid's single point in VASP, with no result: 22,948 s on 32 vCPUs (AMD EPYC)."]}